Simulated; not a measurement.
{"formula": "Sr3Ni4Ga4", "space_group": "I-43m", "property": "electric field gradients and quadrupole couplings", "method": {"name": "r²SCAN", "program": "our DFT code", "known_error": "In our tests on 74 crystals, 83 quadrupole couplings of various elements lay typically 10% from the measured ones, and within 25% four times in five, though small ones can be far off."}, "notes": ["The gradients are for atoms at rest. Vzz is the tensor's principal value of largest size. A coupling is the size of eQVzz/h, for the isotope's tabulated quadrupole moment Q (Stone, IAEA, INDC(NDS)-0833, 2021).", "The gradient at Ni is less sure than the known error says. In our repeats of gradients over 0.3 × 10²¹ V/m² that passed our other checks, our DFT code's and VASP's sizes differed by over a quarter at 17 of 48 sites of Ni and 12 of 44 of Ir, against 4% of all others."], "caution": "Some of these results are doubtful; see the notes after them.", "structure": {"cell": {"a": 7.525}, "sites": [["Sr", "6b", 0, 0.5, 0.5], ["Ni", "8c", 0.1208, 0.1208, 0.1208], ["Ga", "8c", 0.3056, 0.3056, 0.3056]], "relaxed_in": "r²SCAN", "starting_structure": "a calculated one from the Open Quantum Materials Database"}, "values": {"sites": {"Sr": {"Vzz_1e21_V_per_m2": -13.2, "asymmetry": 0.0, "isotope": "87Sr", "quadrupole_coupling_size_MHz": 97.6, "highest_NQR_line_MHz": 16.3}, "Ni": {"Vzz_1e21_V_per_m2": -0.45, "asymmetry": 0.0, "isotope": "61Ni", "quadrupole_coupling_size_MHz": 1.75, "highest_NQR_line_MHz": 0.874}, "Ga": {"Vzz_1e21_V_per_m2": -9.1, "asymmetry": 0.0, "Vzz_axis": "along ⟨111⟩ (towards a neighbouring Ni)", "isotope": "69Ga", "quadrupole_coupling_size_MHz": 37.6, "highest_NQR_line_MHz": 18.8}}}, "ground_state": {"method": "r²SCAN", "program": "our DFT code", "energy_above_hull_meV_per_atom": 13, "magnetic_order": "none"}, "notes_on_the_results": {"notes": ["Among the atoms of Ga, Vzz lies along 4 different directions.", "By Löwdin's projections, Ga's p orbital along the axis of Vzz holds 0.88 electrons, and the two across it 0.75 each on average. These counts move charge from anions to cations, so they compare only between sites with like neighbours, and to about 0.03 electron. In our tests an imbalance of under 0.2 electron followed the gradient poorly.", "At Sr and Ni, a coarser mesh of k-points may change the gradient by up to a quarter, or by 0.04 × 10²¹ V/m² where it is small."]}, "run_times": {"this_property": ["Our DFT code, r²SCAN single point with electric field gradients, 2 runs (11 atoms): 23 s (8×8×8 k-mesh) and 31 s (10×10×10 k-mesh) on 4 vCPUs (AMD EPYC).", "Our DFT code, r²SCAN single point (11 atoms, 8×8×8 k-mesh): 28 s on 4 vCPUs (AMD EPYC).", "Together these used 5.5 vCPU-minutes."]}}